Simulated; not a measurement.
{"formula": "GdZnGa", "space_group": "P6_3/mmc", "property": "plasma frequency and Fermi velocity", "method": {"name": "r²SCAN", "program": "The DFT code and BoltzTraP2 26.3.1", "known_error": "In our tests on 28 metals, its plasma frequencies missed the measured ones by 13% in the median and were mostly too high, most of all in the magnets Fe and FeSn, at 1.7 and 2.6 times the measured."}, "notes": ["BoltzTraP2 interpolated the bands from 5580 irreducible k-points. The sums over the Fermi surface are at 300 K, without spin–orbit coupling. The plasma frequency is Drude's, unscreened. All electrons are taken to have one mean free path λ, which isn't calculated. Correlations that make electrons heavier are left out.", "These are the figures of the magnetic order that is given, and can change much with that order.", "The remaining notes are on the crystal's structure and ground state.", "A real form can lie above another if it is made at high pressure or temperature. DFT can also misrank two forms, as r²SCAN puts rutile above anatase, and hcp Co above bcc.", "r²SCAN can choose the wrong magnetic order in a metal."], "caution": "The crystal's structure or ground state is in some doubt; see the notes after the results.", "structure": {"cell": {"a": 4.406, "c": 7.296}, "sites": [["Gd", "2a", 0, 0, 0], ["Zn", "2c", "1/3", "2/3", 0.25], ["Ga", "2d", "1/3", "2/3", 0.75]], "relaxed_in": "r²SCAN", "starting_structure": "a calculated one from the Materials Project"}, "values": {"plasma_frequency_eV": 4.09, "rms_fermi_velocity_1e5_m_per_s": 4.91, "resistivity_times_mean_free_path_1e-16_ohm_m2": 16.0, "lowest_plasma_frequency_eV": 3.75, "highest_plasma_frequency_eV": 4.68, "resistivity_times_mean_free_path_along_best_axis_1e-16_ohm_m2": 11.5, "resistivity_times_mean_free_path_along_worst_axis_1e-16_ohm_m2": 19.9, "spin_polarisation_of_current_percent": 3}, "ground_state": {"method": "r²SCAN", "program": "dft", "energy_above_hull_meV_per_atom": 19, "magnetic_order": "ferromagnetic"}, "notes_on_the_results": {"notes": ["The plasma frequency is 3.75 eV in the ab plane and 4.68 along c, with a root mean square of 4.09.", "The resistivity times λ is 19.9 × 10⁻¹⁶ Ω m² in the ab plane and 11.5 along c, with a harmonic mean of 16.0.", "The mean plasma frequency is 2.94 eV for the majority spin and 2.84 eV for the minority spin, which add in squares. In these sums the two spins have 0.26 and 0.28 states per eV and atom, with root-mean-square velocities of 5.11 and 4.73 × 10⁵ m/s. With one relaxation time, the current's spin polarisation is 3%, in favour of the majority spin.", "The remaining notes are on the crystal's structure and ground state.", "The crystal lies 19 meV per atom above another structure of this formula, one built by analogy with a form of ErZnGa, in space group P6_3mc."]}, "run_times": {"this_property": ["r²SCAN single point with band energies (6 atoms, 1,008 k-points, bands at 64 k-points, spin-polarised): 30 s on 4 vCPUs (AMD EPYC).", "r²SCAN single point with band energies, 23 runs (6 atoms, 1,008 k-points, spin-polarised): from 15 s (bands at 558 k-points) to 25 s (bands at 523 k-points) on 16 vCPUs (AMD EPYC), summing to 7.2 min.", "BoltzTraP2, band interpolation and Boltzmann transport, 5 runs (6 atoms): from 13 s (9 bands, 135 irreducible k-points) to 57 s (9 bands, 2,093 irreducible k-points) on 4 vCPUs (AMD EPYC), summing to 2.0 min.", "BoltzTraP2, band interpolation and Boltzmann transport (6 atoms, 11 bands, 5,580 irreducible k-points): 3.6 min on 32 vCPUs (Intel Xeon).", "Together these used 4.0 vCPU-hours."]}}